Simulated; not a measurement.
{"formula": "C20H13ClO2S", "space_group": "P-1", "property": "electric field gradients and quadrupole couplings", "method": {"name": "r²SCAN+rVV10", "program": "dft", "known_error": "In our tests on 74 crystals, 83 quadrupole couplings of various elements lay typically 10% from the measured ones, and within 25% four times in five, though small ones can be far off."}, "notes": ["The gradients are for atoms at rest. Vzz is the tensor's principal value of largest size. A coupling is the size of eQVzz/h, for the isotope's tabulated quadrupole moment Q (Stone, IAEA, INDC(NDS)-0833, 2021). A site's number counts its element's sites in the structure's order.", "Our tests had no ²H. Where water or a CH₃, NH₃ or NH₄ group turns, a measured coupling is an average, and can be far smaller.", "The remaining notes are on the crystal's structure and ground state.", "In a crystal of molecules, the gap in r²SCAN+rVV10 was typically 35 to 45% narrower than by G₀W₀ in our tests."], "caution": "Some of these results are doubtful; see the notes after them.", "structure": {"cell": {"a": 8.154, "b": 9.145, "c": 11.118, "alpha": 74.53, "beta": 84.31, "gamma": 70.95}, "sites": [["C", "2i", -0.009, 0.4919, 0.1948], ["C", "2i", 0.0268, 0.0554, 0.6896], ["C", "2i", 0.0575, 0.4301, 0.7099], ["C", "2i", 0.0737, 0.805, 0.2804], ["C", "2i", 0.1375, 0.5326, 0.8636], ["C", "2i", 0.1087, 0.0161, 0.1338], ["C", "2i", 0.1476, 0.0171, 0.5894], ["C", "2i", 0.162, 0.1347, 0.4822], ["C", "2i", 0.1617, 0.8488, 0.1649], ["C", "2i", 0.17, 0.1069, 0.0306], ["C", "2i", 0.229, 0.3815, 0.6686], ["C", "2i", 0.2522, 0.8587, 0.5984], ["C", "2i", 0.2793, 0.0955, 0.3882], ["C", "2i", 0.3098, 0.481, 0.8257], ["C", "2i", 0.2785, 0.7666, 0.0862], ["C", "2i", 0.2887, 0.0249, 0.954], ["C", "2i", 0.3558, 0.407, 0.7275], ["C", "2i", 0.3394, 0.8581, 0.9824], ["C", "2i", 0.3697, 0.8202, 0.5039], ["C", "2i", 0.3842, 0.9387, 0.3985], ["H", "2i", 0.0793, 0.2571, 0.4707], ["H", "2i", 0.1039, 0.5934, 0.9382], ["H", "2i", 0.1268, 0.4511, 0.1682], ["H", "2i", 0.1304, 0.2359, 1.0097], ["H", "2i", 0.2628, 0.3251, 0.5913], ["H", "2i", 0.2418, 0.7664, 0.6801], ["H", "2i", 0.289, 0.1886, 0.3068], ["H", "2i", 0.3211, 0.6378, 0.1067], ["H", "2i", 0.3427, 0.0899, 0.8726], ["H", "2i", 0.4078, 0.5028, 0.8707], ["H", "2i", 0.4517, 0.6973, 0.5148], ["H", "2i", 0.477, 0.91, 0.3247], ["H", "2i", 0.49, 0.373, 0.6962], ["O", "2i", -0.0072, 0.0733, 0.22], ["O", "2i", 0.2772, 0.5069, 0.3295], ["S", "2i", 0.1042, 0.605, 0.3674], ["Cl", "2i", 0.5119, 0.2375, 0.1175]], "relaxed_in": "r²SCAN+rVV10", "starting_structure": "a measured one from the Crystallography Open Database"}, "values": {"sites": {"C1": {"Vzz_1e21_V_per_m2": 2.78, "asymmetry": 0.12}, "C2": {"Vzz_1e21_V_per_m2": -3.37, "asymmetry": 0.59}, "C3": {"Vzz_1e21_V_per_m2": -2.3, "asymmetry": 0.42}, "C4": {"Vzz_1e21_V_per_m2": 1.09, "asymmetry": 0.45}, "C5": {"Vzz_1e21_V_per_m2": 2.92, "asymmetry": 0.17}, "C6": {"Vzz_1e21_V_per_m2": -3.37, "asymmetry": 0.68}, "C7": {"Vzz_1e21_V_per_m2": 2.06, "asymmetry": 0.9}, "C8": {"Vzz_1e21_V_per_m2": 2.76, "asymmetry": 0.22}, "C9": {"Vzz_1e21_V_per_m2": 1.93, "asymmetry": 0.56}, "C10": {"Vzz_1e21_V_per_m2": 2.33, "asymmetry": 0.17}, "C11": {"Vzz_1e21_V_per_m2": 2.82, "asymmetry": 0.18}, "C12": {"Vzz_1e21_V_per_m2": 3.06, "asymmetry": 0.22}, "C13": {"Vzz_1e21_V_per_m2": 3.12, "asymmetry": 0.06}, "C14": {"Vzz_1e21_V_per_m2": 3.3, "asymmetry": 0.02}, "C15": {"Vzz_1e21_V_per_m2": 1.95, "asymmetry": 0.3}, "C16": {"Vzz_1e21_V_per_m2": 2.19, "asymmetry": 0.27}, "C17": {"Vzz_1e21_V_per_m2": 3.26, "asymmetry": 0.07}, "C18": {"Vzz_1e21_V_per_m2": -3.35, "asymmetry": 0.89}, "C19": {"Vzz_1e21_V_per_m2": 3.09, "asymmetry": 0.08}, "C20": {"Vzz_1e21_V_per_m2": 3.07, "asymmetry": 0.16}, "H1": {"Vzz_1e21_V_per_m2": 2.86, "asymmetry": 0.07, "isotope": "2H", "quadrupole_coupling_size_MHz": 0.198, "highest_NQR_line_MHz": 0.152}, "H2": {"Vzz_1e21_V_per_m2": 2.9, "asymmetry": 0.06, "isotope": "2H", "quadrupole_coupling_size_MHz": 0.2, "highest_NQR_line_MHz": 0.154}, "H3": {"Vzz_1e21_V_per_m2": 2.85, "asymmetry": 0.04, "isotope": "2H", "quadrupole_coupling_size_MHz": 0.197, "highest_NQR_line_MHz": 0.15}, "H4": {"Vzz_1e21_V_per_m2": 2.93, "asymmetry": 0.06, "isotope": "2H", "quadrupole_coupling_size_MHz": 0.202, "highest_NQR_line_MHz": 0.155}, "H5": {"Vzz_1e21_V_per_m2": 2.8, "asymmetry": 0.08, "isotope": "2H", "quadrupole_coupling_size_MHz": 0.194, "highest_NQR_line_MHz": 0.149}, "H6": {"Vzz_1e21_V_per_m2": 2.88, "asymmetry": 0.06, "isotope": "2H", "quadrupole_coupling_size_MHz": 0.199, "highest_NQR_line_MHz": 0.152}, "H7": {"Vzz_1e21_V_per_m2": 2.94, "asymmetry": 0.06, "isotope": "2H", "quadrupole_coupling_size_MHz": 0.203, "highest_NQR_line_MHz": 0.155}, "H8": {"Vzz_1e21_V_per_m2": 2.92, "asymmetry": 0.06, "isotope": "2H", "quadrupole_coupling_size_MHz": 0.202, "highest_NQR_line_MHz": 0.154}, "H9": {"Vzz_1e21_V_per_m2": 2.91, "asymmetry": 0.08, "isotope": "2H", "quadrupole_coupling_size_MHz": 0.201, "highest_NQR_line_MHz": 0.155}, "H10": {"Vzz_1e21_V_per_m2": 2.92, "asymmetry": 0.06, "isotope": "2H", "quadrupole_coupling_size_MHz": 0.202, "highest_NQR_line_MHz": 0.154}, "H11": {"Vzz_1e21_V_per_m2": 2.84, "asymmetry": 0.07, "isotope": "2H", "quadrupole_coupling_size_MHz": 0.196, "highest_NQR_line_MHz": 0.15}, "H12": {"Vzz_1e21_V_per_m2": 2.91, "asymmetry": 0.06, "isotope": "2H", "quadrupole_coupling_size_MHz": 0.201, "highest_NQR_line_MHz": 0.154}, "H13": {"Vzz_1e21_V_per_m2": 2.82, "asymmetry": 0.06, "isotope": "2H", "quadrupole_coupling_size_MHz": 0.195, "highest_NQR_line_MHz": 0.149}, "O1": {"Vzz_1e21_V_per_m2": 14.6, "asymmetry": 0.32, "isotope": "17O", "quadrupole_coupling_size_MHz": 9.07, "highest_NQR_line_MHz": 2.67}, "O2": {"Vzz_1e21_V_per_m2": 16.4, "asymmetry": 0.27, "isotope": "17O", "quadrupole_coupling_size_MHz": 10.2, "highest_NQR_line_MHz": 3.0}, "S": {"Vzz_1e21_V_per_m2": -19.6, "asymmetry": 0.18, "isotope": "33S", "quadrupole_coupling_size_MHz": 32.9, "highest_NQR_line_MHz": 16.5}, "Cl": {"Vzz_1e21_V_per_m2": 34.9, "asymmetry": 0.08, "Vzz_axis": "towards a neighbouring C", "isotope": "35Cl", "quadrupole_coupling_size_MHz": 69.0, "highest_NQR_line_MHz": 34.5}}}, "ground_state": {"method": "r²SCAN+rVV10", "program": "dft", "energy_above_hull_meV_per_atom": 246, "magnetic_order": "none"}, "notes_on_the_results": {"notes": ["By Löwdin's projections, Cl's p orbital along the axis of Vzz holds 1.28 electrons, and the two across it 1.94 each on average. These counts move charge from anions to cations, so they compare only between sites with like neighbours, and to about 0.03 electron. In our tests such counts followed large changes of a gradient, but not always those of about 10%.", "Where the asymmetry is near 1, Vzz's sign and axis say little.", "The remaining notes are on the crystal's structure and ground state.", "Its volume ends 6% smaller than in the measured structure from which it began. The calculation leaves out thermal and zero-point expansion."]}, "run_times": {"this_property": ["r²SCAN+rVV10 single point with electric field gradients (74 atoms, 60 k-points): 47 s on 16 vCPUs (Intel Xeon).", "r²SCAN+rVV10 single point (74 atoms, 60 k-points): 68 s on 16 vCPUs (Intel Xeon).", "Together these used 31 vCPU-minutes."]}}